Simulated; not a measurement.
{"formula": "C14H13NO2", "space_group": "P-1", "property": "refractive index and optical absorption", "method": {"name": "r²SCAN+rVV10 by independent particles, moved to HSE06's gap, without excitons, local fields, phonons or spin–orbit coupling", "program": "dft", "known_error": "In our tests on three crystals of molecules or rare-gas atoms the refractive index was 6 to 9% too high, partly because their relaxed cells are denser than the measured ones."}, "notes": ["Local fields, which are strong in a molecule or a molecular ion, would lower the index most along its bonds, and can halve the birefringence, though they hardly changed a carbonate's.", "The onsets rest on HSE06's gap, which is too narrow in such crystals, and leave out excitons, which lower a real edge and so take back much of that error, or reverse it. In our two tests, that gap lay 0.3 and 0.4 eV above the measured edge of absorption.", "Coordinates of k are in the reciprocal axes of the conventional cell.", "The remaining notes are on the crystal's structure and ground state.", "In a crystal of molecules, the gap in r²SCAN+rVV10 was typically 35 to 45% narrower than by G₀W₀ in our tests."], "values": {"refractive_index_at_long_wavelengths": 1.83, "electronic_permittivity": 3.34, "refractive_index_at_589_nm": 1.91, "refractive_index_at_589_nm_by_polarisation": {"at 40° from c": 1.59, "at 18° from a": 1.95, "at 41° from b": 2.16}, "birefringence_at_long_wavelengths": 0.454, "birefringence_at_589_nm": 0.567, "abbe_number": 10, "onset_of_direct_absorption_at_1_per_μm_eV": 3.06, "onset_above_band_gap_eV": 0.02, "onset_of_direct_absorption_at_10_per_μm_eV": 3.1, "direct_absorption_at_589_nm_per_μm": 0, "efficiency_of_an_ideal_solar_cell_0.5_μm_thick_by_direct_absorption_percent": 3.8}, "structure": {"cell": {"a": 6.319, "b": 7.143, "c": 13.349, "alpha": 90.71, "beta": 93.15, "gamma": 113.14}, "sites": [["C", "2i", -0.0007, 0.3659, 0.1131], ["C", "2i", 0.0225, 0.9348, 0.668], ["C", "2i", 0.0323, 0.0986, 0.7276], ["C", "2i", 0.0333, 0.5058, 0.8118], ["C", "2i", 0.1401, 0.8253, 0.2846], ["C", "2i", 0.1589, 0.1606, 0.4043], ["C", "2i", 0.1643, 0.3374, 0.4677], ["C", "2i", 0.1842, 0.8172, 0.918], ["C", "2i", 0.2175, 0.4221, 0.066], ["C", "2i", 0.2529, 0.5665, 0.7739], ["C", "2i", 0.3226, 0.92, 0.3561], ["C", "2i", 0.3321, 0.0861, 0.4143], ["C", "2i", 0.3984, 0.8732, 0.8803], ["C", "2i", 0.4315, 0.7441, 0.8089], ["H", "2i", 0.0102, 0.2938, 0.5103], ["H", "2i", 0.1561, 0.8761, 0.6795], ["H", "2i", 0.1695, 0.1635, 0.786], ["H", "2i", 0.1687, 0.4641, 0.4213], ["H", "2i", 0.1536, 0.9144, 0.9733], ["H", "2i", 0.2815, 0.4728, 0.7164], ["H", "2i", 0.3003, 0.6856, 0.1962], ["H", "2i", 0.3143, 0.3925, 0.5213], ["H", "2i", 0.3766, 0.3497, 0.9647], ["H", "2i", 0.4599, 0.8648, 0.364], ["H", "2i", 0.4783, 0.1598, 0.4678], ["H", "2i", 0.4005, 0.2162, 0.2206], ["H", "2i", 0.4615, -0.0139, 0.0938], ["O", "2i", 0.2208, 0.2953, 0.9942], ["O", "2i", 0.391, 0.5795, 0.0905], ["N", "2i", 0.1466, 0.6674, 0.2233]], "relaxed_in": "r²SCAN+rVV10", "starting_structure": "a measured one from the Crystallography Open Database"}, "ground_state": {"method": "r²SCAN+rVV10", "program": "dft", "energy_above_hull_meV_per_atom": 152, "magnetic_order": "none"}, "notes_on_the_results": {"notes": ["Every transition is moved up by 0.68 eV, which makes the least direct gap 3.06 eV, as in HSE06. That is also its band gap, to within 0.02 eV.", "The transition across r²SCAN+rVV10's least direct gap, at a point near k = (0.51, −0.37, 0.31), is weak: its Kane energy 2|p|²/m is 0.57 eV, as a mean over polarisations. The first transition at that point whose mean Kane energy is 1 eV or more lies 1.52 eV higher. But absorption is strong just above that gap, so the transition across the least direct gap doesn't describe the edge.", "Some polarisation reaches 1 per μm at 3.06 eV, and at 3.57 eV all of them do, a spread of 0.51 eV. The first polarisation lies at 40° from c and the last at 44° from c, 82° apart.", "Up to 10 eV, the mean ε₂, smoothed by 0.1 eV, has 5 peaks, of which the lowest in energy and the most prominent are 1.4 at 3.6 eV, 3.0 at 4.3 eV, 3.9 at 6.0 eV and 2.1 at 6.7 eV.", "Sunlight (AM1.5G) offers 1.7 mA/cm² above the band gap of 3.04 eV, of which a film 500 nm thick on a mirror, with no reflection at its front, absorbs 1.5. With only the radiative loss of a perfect absorber with that gap, a film's efficiency would be 3.8%.", "The remaining notes are on the crystal's structure and ground state.", "Its volume ends 8% smaller than in the measured structure from which it began. The calculation leaves out thermal and zero-point expansion."]}, "run_times": {"this_property": ["HSE06 single point with band energies (60 atoms, 18 k-points, bands at 8 k-points): 25 s on 32 vCPUs (AMD EPYC).", "r²SCAN+rVV10 single point with independent-particle optics (60 atoms, 32 k-points, 225 bands, k·p interpolation between the k-points): 34 s on 16 vCPUs (AMD EPYC).", "r²SCAN+rVV10 single point with independent-particle optics (60 atoms, 32 k-points, 1 k-point for the optics, 77 empty bands): 31 s on 16 vCPUs (AMD EPYC).", "Together these used 31 vCPU-minutes."]}}